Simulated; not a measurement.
{"formula": "Co8RuS8", "space_group": "Fm-3m", "property": "band gap", "method": {"name": "HSE06, without phonons or spin–orbit coupling", "program": "dft", "known_error": "In our tests on 44 magnetic insulators of 3d metals, HSE06 missed the measured gap, mostly an edge of absorption, by 0.7 eV on average, and was usually too wide."}, "notes": ["Whether the gap is direct is judged in the zone of the magnetic cell, which is twice as large as the crystal's primitive cell and folds its bands.", "HSE06 can open a false gap in a magnetic chalcogenide, pnictide or intermetallic compound of V, Cr, Fe, Co or Ni that is really a metal, or make a real gap far too wide: in one of our tests three times the measured one.", "The remaining notes are on the crystal's structure and ground state.", "r²SCAN puts the magnetic metals Cr, Fe and Co too low in energy beside many of their compounds, so this crystal's energy above the hull may be too high."], "caution": "Some of these results are doubtful; see the notes after them.", "values": {"band_gap_eV": 0.27, "gap_type": "indirect", "least_direct_gap_eV": 0.3, "sizes_of_the_largest_moments_within_atomic_spheres_μB": {"Co": 1.92, "S": 0.12}}, "structure": {"cell": {"a": 9.826}, "sites": [["Co", "32f", 0.3748, 0.3748, 0.3748], ["Ru", "4a", 0, 0, 0], ["S", "8c", 0.25, 0.25, 0.25], ["S", "24e", 0.2403, 0, 0]], "relaxed_in": "r²SCAN", "starting_structure": "a calculated one from the Materials Project"}, "ground_state": {"method": "r²SCAN", "program": "dft", "energy_above_hull_meV_per_atom": 17, "band_gap_eV": 0.0, "magnetic_order": "antiferromagnetic"}, "notes_on_the_results": {"notes": ["HSE06's state is the lower of two that were found with the d or f orbitals filled differently, by 98 meV per atom.", "The moments change markedly in HSE06: one on Co is 1.92 μB, against 0.63 μB in r²SCAN.", "The remaining notes are on the crystal's structure and ground state.", "DFT often gives a metal weak moments that the real one lacks, so this one's may not be real.", "In its magnetic order, a distortion strains the crystal by up to 0.3%, which is averaged out in the structure that is given."]}, "run_times": {"this_property": ["HSE06 single point with band energies, 3 runs (34 atoms, 32 k-points, spin-polarised): from 24 min (bands at 7 k-points) to 48 min (bands at 4 k-points) on 32 vCPUs (AMD EPYC), summing to 1.7 h.", "PBEsol+U single point, 2 runs (34 atoms, 8 k-points, spin-polarised): 21 to 26 s each on 4 vCPUs (AMD EPYC).", "PBEsol+U search for the lowest filling of the orbitals (34 atoms, 8 k-points, spin-polarised, light settings): 3.9 min on 16 vCPUs (AMD EPYC).", "PBEsol+U single point, 2 runs (34 atoms, 8 k-points, spin-polarised): 47 to 74 s each on 4 vCPUs (AMD EPYC).", "Together these used 55 vCPU-hours."]}}